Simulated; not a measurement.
{"formula": "SrAu5Sb2", "space_group": "Immm", "property": "electric field gradients and quadrupole couplings", "method": {"name": "r²SCAN", "program": "dft", "known_error": "These runs use's own PAW data, which differ from the ground state's."}, "notes": ["The gradients are for atoms at rest. Vzz is the tensor's principal value of largest size. A coupling is the size of eQVzz/h, for the isotope's tabulated quadrupole moment Q (Stone, IAEA, INDC(NDS)-0833, 2021). A site's number counts its element's sites in the structure's order.", "Spin–orbit coupling is left out, which can move the gradients at and beside Au and Sb. In our tests it moved some heavy elements' by next to nothing, and Bi's in Bi₂Se₃ by over half."], "caution": "Some of these results are doubtful; see the notes after them.", "structure": {"cell": {"a": 4.452, "b": 7.297, "c": 11.376}, "sites": [["Sr", "2a", 0, 0, 0], ["Au", "2d", 0.5, 0, 0.5], ["Au", "8l", 0, 0.1944, 0.3774], ["Sb", "4j", 0.5, 0, 0.2536]], "relaxed_in": "r²SCAN", "starting_structure": "a calculated one from the Alexandria database"}, "values": {"sites": {"Sr": {"Vzz_1e21_V_per_m2": 4.65, "asymmetry": 0.36, "isotope": "87Sr", "quadrupole_coupling_size_MHz": 34.3, "highest_NQR_line_MHz": 5.65}, "Au1": {"Vzz_1e21_V_per_m2": 14.4, "asymmetry": 0.45, "Vzz_axis": "along b", "isotope": "197Au", "quadrupole_coupling_size_MHz": 191, "highest_NQR_line_MHz": 98.5}, "Au2": {"Vzz_1e21_V_per_m2": 10.9, "asymmetry": 0.92, "Vzz_axis": "along a", "isotope": "197Au", "quadrupole_coupling_size_MHz": 144, "highest_NQR_line_MHz": 81.7}, "Sb": {"Vzz_1e21_V_per_m2": 1.14, "asymmetry": 0.57, "isotope": "121Sb", "quadrupole_coupling_size_MHz": 14.9, "highest_NQR_line_MHz": 4.24}}}, "ground_state": {"method": "r²SCAN", "program": "dft", "energy_above_hull_meV_per_atom": 65, "magnetic_order": "none"}, "notes_on_the_results": {"notes": ["By Löwdin's projections in the DFT code, Au1's d orbitals hold 9.74 electrons, and dxy + dx²−y² − (dxz + dyz)/2 − dz² is −0.04, with z along the axis of Vzz; Au2's d orbitals hold 9.71 electrons, and dxy + dx²−y² − (dxz + dyz)/2 − dz² is −0.02, with z along the axis of Vzz. These counts move charge from anions to cations, so they compare only between sites with like neighbours, and to about 0.03 electron. A positive imbalance makes Vzz more positive, but uneven p orbitals, which aren't counted, often outweigh it.", "The gradient at Au1 and Au2 is less sure than the known error says. Those of linear gold(I) were 11 to 38% too small, and those of square-planar gold(III) up to 1.9 mm/s off, most of all where the measured one is near zero.", "At Sr and Sb, a coarser mesh of k-points may change the gradient by up to a quarter, or by 0.04 × 10²¹ V/m² where it is small.", "Where the asymmetry is near 1, Vzz's sign and axis say little."]}, "run_times": {"this_property": ["r²SCAN single point with electric field gradients (8 atoms, 2,400 k-points): 98 s on 4 vCPUs (Intel Xeon).", "r²SCAN single point with electric field gradients on a coarser k-mesh as a check (8 atoms, 1,080 k-points): 70 s on 4 vCPUs (Intel Xeon).", "r²SCAN single point (8 atoms, 540 k-points): 34 s on 4 vCPUs (AMD EPYC).", "Together these used 13 vCPU-minutes."]}}